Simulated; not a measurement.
{"formula": "BaRuO3", "space_group": "P6_3/mmc", "property": "surface energy and work function", "of": {"face": "(1 0 -1 1)", "terminations": ["2 O, with Ru at 0.09 Å beneath it as cut", "Ru, with O at 0.77 Å beneath it as cut"]}, "method": {"name": "r²SCAN on a slab", "program": "dft", "known_error": "In our r²SCAN tests on four faces of Fe and Ni, work functions were 0.25 to 1.0 eV too low, and Fe's mean surface energy matched measurement; other magnets' are untested."}, "notes": ["The slab was started in the crystal's magnetic order, and no other was tried at the face.", "The surface stress is rough: in our test on one face of a metal, it went from 0.8 to 1.9 N/m with the mesh and the thickness.", "The moments are sizes, for each element's outermost atoms, however deep those lie. Each is within a sphere whose radius is about 0.4 of its atom's shortest bond, so a change in that bond at the face changes the value by that alone.", "The cut breaks 22.6 Ba–O (2.87 to 2.98 Å) and 8.1 Ru–O (1.99 to 2.00 Å) bonds per nm², for the two new faces together.", "The slab's two sides differ, so its energy and stress are their means, and any pair of numbers is in the order of the terminations.", "The slab is bare and stoichiometric. A learned potential (PET-OMat) chose its cut and starting positions, from which r²SCAN relaxed it, with its middle held. A reconstruction may have been missed, and no other thickness was tried.", "The remaining notes are on the crystal's structure and ground state.", "Without a U, r²SCAN can turn an insulating oxide or halide with moments into a metal.", "r²SCAN can give a metal moments that are too large, or that the real one lacks, and can choose the wrong order."], "caution": "The crystal's structure or ground state is in some doubt; see the notes after the results.", "values": {"mean_surface_energy_J_per_m2": 1.2, "work_function_eV": [4.27, 3.15], "mean_tensile_surface_stress_averaged_over_directions_N_per_m": 0.7, "outer_atoms_move_out_from_slab_middle_A": [{"O": -0.06}, {"Ru": -0.49}], "moment_within_spheres_of_topmost_atoms_μB": [{"Ru": 0.99}, {"Ru": 0.68}], "their_moment_within_spheres_in_the_crystal_μB": [{"Ru": 0.94}, {"Ru": 0.94}]}, "structure": {"cell": {"a": 5.748, "c": 9.54}, "sites": [["Ba", "2a", 0, 0, 0], ["Ba", "2c", "1/3", "2/3", 0.25], ["Ru", "4f", "1/3", "2/3", 0.6152], ["O", "6g", 0.5, 0, 0], ["O", "6h", 0.821, 0.642, 0.25]], "relaxed_in": "r²SCAN", "starting_structure": "a calculated one from the Materials Project", "slab": {"atoms": 60, "thickness_A": 13.2, "surface_cell": {"a": 5.75, "b": 11.14, "gamma": 75.0}}}, "ground_state": {"method": "r²SCAN", "program": "dft", "energy_above_hull_meV_per_atom": 0, "magnetic_order": "antiferromagnetic"}, "notes_on_the_results": {"notes": ["Another cut of this face gives 1.2 J/m², as the mean of its two sides.", "The remaining notes are on the crystal's structure and ground state.", "The Ru ions lie on a symmetry axis and, by a rough count from the net moment, may have their d level partly filled, and no run started from a Jahn–Teller distortion that alternates from ion to ion. So r²SCAN could have missed a gap that needs such a distortion, or an order of the orbitals or charges.", "The ground state leaves out spin–orbit coupling, which is strong on Ru, and can change or remove the moments, and with them the order and any gap."]}, "run_times": {"this_property": ["The learned potential PET-OMat, first guess at the structure, which DFT may not use (20 atoms): 11 s on 4 vCPUs (Intel Xeon).", "The learned potential PET-OMat, screening and relaxations of candidate slabs, 4 runs: from 55 s (at most 96 atoms, 1 face) to 5.2 min (at most 159 atoms, 6 faces) on 16 vCPUs (AMD EPYC), summing to 9.3 min.", "r²SCAN relaxation in a fixed cell, 5 runs (spin-polarised, cell with vacuum): from 7.2 min (40 atoms, 49 k-points, 7 steps) to 1.7 h (60 atoms, 28 k-points, 10 steps) on 16 vCPUs (AMD EPYC), summing to 3.7 h.", "r²SCAN single point, 8 runs (spin-polarised): from 47 s (20 atoms, 700 k-points) to 29 min (60 atoms, 50 k-points, cell with vacuum) on 16 vCPUs (AMD EPYC), summing to 1.7 h.", "Together these used 88 vCPU-hours.", "These runs were for 5 cuts of its faces together."]}}